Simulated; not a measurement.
{"formula": "Cs2SnTe2Se", "space_group": "C2/m", "property": "electric field gradients and quadrupole couplings", "method": {"name": "r²SCAN+rVV10", "program": "dft", "known_error": "In our tests on 74 crystals, 83 quadrupole couplings of various elements lay typically 10% from the measured ones, and within 25% four times in five, though small ones can be far off."}, "notes": ["The gradients are for atoms at rest. Vzz is the tensor's principal value of largest size. A coupling is the size of eQVzz/h, for the isotope's tabulated quadrupole moment Q (Stone, IAEA, INDC(NDS)-0833, 2021). A site's number counts its element's sites in the structure's order.", "Spin–orbit coupling is left out, which can move the gradients at and beside Sn and Te. In our tests it moved some heavy elements' by next to nothing, and Bi's in Bi₂Se₃ by over half.", "The remaining notes are on the crystal's structure and ground state.", "The gap in r²SCAN+rVV10 is typically 20 to 30% too narrow, by our tests.", "With spin–orbit coupling a gap in r²SCAN+rVV10 is usually too narrow, so it needn't be nearer the real one than the gap without."], "values": {"sites": {"Cs1": {"Vzz_1e21_V_per_m2": 5.02, "asymmetry": 0.41, "Vzz_axis": "at 32° to its shortest bond (to Te)", "isotope": "133Cs", "quadrupole_coupling_size_MHz": 0.416, "highest_NQR_line_MHz": 0.088}, "Cs2": {"Vzz_1e21_V_per_m2": 5.7, "asymmetry": 0.05, "Vzz_axis": "at 57° to its shortest bond (to Te)", "isotope": "133Cs", "quadrupole_coupling_size_MHz": 0.472, "highest_NQR_line_MHz": 0.101}, "Sn": {"Vzz_1e21_V_per_m2": -12.2, "asymmetry": 0.74}, "Te1": {"Vzz_1e21_V_per_m2": 59.5, "asymmetry": 0.1}, "Te2": {"Vzz_1e21_V_per_m2": 64.0, "asymmetry": 0.04}, "Se": {"Vzz_1e21_V_per_m2": -30.9, "asymmetry": 0.3}}}, "structure": {"cell": {"a": 15.243, "b": 7.713, "c": 11.091, "beta": 125.49}, "sites": [["Cs", "4i", 0.0899, 0, 0.3529], ["Cs", "4i", 0.283, 0, 0.1623], ["Sn", "4i", 0.3858, 0, 0.8133], ["Te", "4i", 0.1889, 0, 0.7566], ["Te", "4i", 0.4043, 0, 0.5868], ["Se", "4g", 0, 0.2487, 0]], "relaxed_in": "r²SCAN+rVV10", "starting_structure": "a calculated one from the Open Quantum Materials Database"}, "ground_state": {"method": "r²SCAN+rVV10", "program": "dft", "energy_above_hull_meV_per_atom": 4, "magnetic_order": "none"}, "run_times": {"this_property": ["r²SCAN+rVV10 single point with electric field gradients (12 atoms, 75 k-points): 21 s on 16 vCPUs (Intel Xeon)."]}}